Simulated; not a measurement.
{"formula": "FeNi2ZnC", "space_group": "P4/mmm", "property": "optical response and colour of a metal", "method": {"name": "r²SCAN", "program": "dft", "known_error": "In our tests on 21 metals, its reflectance near 633 nm missed the measured one by 4 percentage points in the median, but by 19 to 28 in copper, TiN and AuAl₂, and in an earlier test by 38 in VN."}, "notes": ["The spectrum is that of independent particles, without local fields or spin–orbit coupling. The free electrons' damping isn't calculated, but taken as 0.1 eV. The transitions between bands are smeared by 0.1 eV, and their lifetimes, which would smooth peaks and dips, are left out.", "A reflectance is a flat surface's at normal incidence, and the colour is that of its mirror reflection in daylight. They and ε are means over polarisations. The film is free-standing and has that mean ε, and the sunlight is AM1.5G. The sphere is far smaller than the wavelength, and a value for a range is a mean over photon energy. The dip is the lowest clear local minimum from 390 to 750 nm, and its place is only rough.", "These are the figures of the magnetic order that is given, and can change much with that order. The plasma energy and colour can be far off if the moments are false.", "The lowest plasmon is taken as the first energy at which ε₁ rises through zero with an ε₂ under 2, or under 5 if that zero is sharp. The strongest peak of energy loss can lie far higher. Over 8 eV ε₁ often grazes zero, so the plasmon can be many eV wide, and another zero could have counted. Its energy hasn't been tested against measurement.", "The remaining notes are on the crystal's structure and ground state.", "r²SCAN puts the magnetic metals Cr, Fe and Co too low in energy beside many of their compounds, so one that has been made can seem unstable, most of all where that element is among its competing phases.", "r²SCAN can give a metal moments that are too large, or that the real one lacks, and can choose the wrong order."], "structure": {"cell": {"a": 3.752, "c": 3.781}, "sites": [["Fe", "1a", 0, 0, 0], ["Ni", "2e", 0, 0.5, 0.5], ["Zn", "1c", 0.5, 0.5, 0], ["C", "1b", 0, 0, 0.5]], "relaxed_in": "r²SCAN", "starting_structure": "a calculated one from the Alexandria database"}, "values": {"unscreened_plasma_energy_of_free_electrons_eV": 2.67, "least_unscreened_plasma_energy_over_polarisations_eV": 2.27, "polarisation_of_plasmon_and_onset": "along c", "lowest_plasmon_eV": 16.92, "interband_onset_eV": null, "reflectance_percent": {"450 nm": 45, "550 nm": 47, "633 nm": 52, "650 nm": 53}, "permittivity_at_633_nm": {"ε1": -2.1, "ε2": 16}, "dip_in_reflectance": {"wavelength_nm": 500, "reflectance_percent": 39}, "interband_ε2": {"0.5 eV": 43, "0.75 eV": 38, "1 eV": 26, "1.25 eV": 34, "1.5 eV": 33, "2 eV": 16, "3 eV": 11, "5 eV": 9.7}, "plasmonic_quality_−ε1/ε2_at_633_nm": 0.13, "colour_CIELAB": {"L*": 74, "a*": 6, "b*": 5, "C*": 7}, "sunlight_absorbed_by_an_opaque_piece_percent": 46, "daylight_through_a_10_nm_film_percent": 34, "width_of_hyperbolic_range_eV": 0.0, "absorption_of_a_small_sphere_in_water_um2_per_um3": {"400 to 700 nm": 18, "700 to 1350 nm": 4.3}, "mean_interband_ε2_from_800_to_2500_nm": 35}, "ground_state": {"method": "r²SCAN", "program": "dft", "energy_above_hull_meV_per_atom": 147, "magnetic_order": "antiferromagnetic"}, "notes_on_the_results": {"notes": ["The free electrons' plasma energy is 2.67 eV (2.3 across c and 3.3 along c). The plasmon is given for light polarised along c, where the crystal conducts best. That polarisation's ε₁ first rises through zero at 0.54 eV, but with an ε₂ of 31 that is too damped to count as a plasmon. The lowest zero that is sharp, or has little loss, is the plasmon at 16.92 eV.", "Up to 8 eV, the mean ε₂ of the transitions between bands has local peaks of 48 at 0.6 eV, 38 at 1.4 eV and 11 at 5.4 eV. For light polarised along c, the ε₂ of the transitions between bands is already over 1 at 0.3 eV, the lowest energy that is looked at, so no onset is given. A clear window, in which it stays under 1 just above the plasmon, is looked for only where the plasmon lies under 5 eV.", "At 633 nm, by axis, ε is −3.7 + 18i across c and 1.0 + 11i along c. Depending on the polarisation, it reflects 56% across c and 43% along c, a contrast of 14 points by the unrounded values.", "Between 0.5 and 5 eV, a small sphere of it in water absorbs with its most prominent peak at 4.44 eV, where its cross-section for each volume is 38 μm² per μm³ and ε is 2.4 + 7.7i. The sphere's plasmon needs ε₁ near −3.5 and a small ε₂.", "From 5.70 eV to 6.00 eV, ε₁ is negative for one polarisation and positive for another, and that is the widest of several such stretches. But to count as hyperbolic it has to be larger in size than ε₂ in both, and no such range is 0.05 eV wide. Within that stretch it comes nearest at 5.88 eV, where ε is 0.42 + 8.3i across c and −3.2 + 9.0i along c."]}, "run_times": {"this_property": ["r²SCAN single point with independent-particle optics (10 atoms, 800 k-points, 200-point k-mesh for the optics, 135 bands, k·p interpolation between the k-points, spin-polarised): 80 s on 4 vCPUs (AMD EPYC)."]}}